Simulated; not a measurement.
{"formula": "Na4VS4", "space_group": "I-42m", "property": "relaxed structure and formation energy", "method": {"name": "r²SCAN+rVV10", "program": "dft"}, "notes": ["A learned potential took the relaxation's first steps, and DFT finished it. No distortion of lower symmetry was looked for, except any that an order of spins or orbitals brings, so the crystal may be unstable against one.", "The hull is built from a list of measured and predicted phases of these elements, in the same method. Most of those were relaxed by a learned potential and then loosely by DFT, which in a few left the potential's cell as it was.", "In our tests the cohesive energies of 22 transition metals missed by 0.4 eV per atom on average, and a compound carries its elements' errors in proportion.", "A label such as Na1 counts that element's sites, in the structure's order.", "The formation energy is relative to bcc Na, bcc V and orthorhombic S₈.", "Our list of phases has no other structure of this formula, so none was compared.", "Its gap is called direct or indirect in the zone of the magnetic cell, which is twice as large as the crystal's primitive cell and folds its bands.", "Without a U, the gap in r²SCAN+rVV10 of a compound with moments on an open d shell can be several times too narrow.", "r²SCAN+rVV10 can choose the wrong magnetic order, or give one to a crystal that really has none."], "caution": "Some of these results are doubtful; see the notes after them.", "values": {"formation_energy_eV_per_atom": -1.185, "energy_above_hull_meV_per_atom": 88, "cohesive_energy_eV_per_atom": 3.6, "band_gap_eV": 0.39, "gap_is_direct": false, "least_direct_gap_eV": 0.5, "density_g_per_cm3": 1.95, "volume_Å3_per_atom": 25.68, "magnetic_order": "antiferromagnetic", "kind_of_order_is_decided_in_this_method": false, "net_moment_μB_per_formula_unit": 0.0, "dimensions_of_bonding": 3, "is_polar": false, "nearest_neighbours_Å": {"V–S": 2.23, "Na–S": 2.69}, "neighbours": {"Na1": "4 S at 2.69 Å [NaS₄, with angles of 85, 122 and 124°]", "Na2": "4 S (2 at 2.76 and 2 at 2.91 Å) [NaS₄, with angles of 84, 102 and 149°]", "V": "4 S at 2.23 Å [VS₄ tetrahedron]", "S": "1 V at 2.23 Å and 4 Na (2 at 2.69, 1 at 2.76 and 1 at 2.91 Å)"}, "shortest_distances_of_other_pairs_Å": {"Na–V": 3.28, "Na–Na": 3.87}, "lowest_mixture_of_other_formulas": [{"formula": "Na3VS4", "space_group": "P-42_1c", "share_of_atoms": 0.444, "formation_energy_eV_per_atom": -1.242, "structure_is_from": "the Materials Project"}, {"formula": "Na2S", "space_group": "Fm-3m", "share_of_atoms": 0.333, "formation_energy_eV_per_atom": -1.271, "structure_is_from": "the Materials Project"}, {"formula": "NaVS2", "space_group": "R-3m", "share_of_atoms": 0.222, "formation_energy_eV_per_atom": -1.337, "structure_is_from": "the Materials Project"}], "energy_above_that_mixture_meV_per_atom": 88}, "structure": {"cell": {"a": 6.564, "c": 10.728}, "sites": [["Na", "4c", 0, 0.5, 0], ["Na", "4e", 0, 0, 0.3093], ["V", "2a", 0, 0, 0], ["S", "8i", 0.1983, 0.1983, 0.1178]], "relaxed_in": "r²SCAN+rVV10", "before_relaxation": {"source": "a calculated one from the Alexandria database", "space_group": "I-42m", "cell": {"a": 6.595, "c": 11.334}, "sites": [["Na", "4c", 0, 0.5, 0], ["Na", "4e", 0, 0, 0.2989], ["V", "2a", 0, 0, 0], ["S", "8i", 0.1966, 0.1966, 0.1141]]}}, "notes_on_the_results": {"notes": ["Through its 4 S, Na1 shares edges with 2 V, and corners with 12 Na (Na–S–Na 87 to 120°). Through its 4 S, Na2 shares an edge with 1 V, and corners with 12 Na (Na–S–Na 87 to 118°) and 2 V. Through its 4 S, V shares edges with 6 Na, and corners with 4 Na.", "The magnetic order is undecided, since the lowest states are too close to rank with confidence.", "The gap depends on the order: in r²SCAN+rVV10 and on the same k-points, another state, with a net moment of 1.0 μB per formula unit, has no gap."], "on_the_method": {"known_error": "On compounds with a large volume per atom in our tests, it missed measured formation enthalpies by 0.06 eV per atom and volumes by 1.7% on average. Its competing phases and elements may have used any of our builds. Put on one zero, their energies agreed within 0.13 meV per atom in nine of ten, but about one magnetic run in fifty ended in another state."}}, "run_times": {"relaxation_and_ground_state": ["The learned potential PET-OMat, first guess at the structure, which DFT may not use (9 atoms): 11 s on 4 vCPUs (Intel Xeon).", "r²SCAN+rVV10 single point, 4 runs (9 atoms): from 12 s (144 k-points, light settings) to 27 s (6×6×6 k-mesh, spin-polarised, light settings) on 4 vCPUs (Intel Xeon), summing to 75 s.", "r²SCAN+rVV10 single point, 5 runs (spin-polarised): from 6 s (18 atoms, 72 k-points, light settings) to 24 s (18 atoms, 216 k-points) on 16 vCPUs, summing to 68 s.", "r²SCAN+rVV10 relaxation (9 atoms, 200 k-points, spin-polarised, 6 steps): 14 s on 16 vCPUs (Intel Xeon).", "r²SCAN+rVV10 single point with band energies, 2 runs (18 atoms, 216 k-points, spin-polarised): 27 s (bands at 25 k-points) and 48 s (bands at 56 k-points) on 16 vCPUs (Intel Xeon).", "Together these used 48 vCPU-minutes."]}}